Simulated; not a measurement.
{"formula": "MgAlVO4", "space_group": "Imma", "property": "effective masses", "method": {"name": "r²SCAN+U without spin–orbit coupling or phonons, as the bare bands' conductivity masses, averaged over each edge's carriers at 300 K", "program": "The DFT code and BoltzTraP2 26.3.1"}, "notes": ["A carrier's mass is the harmonic mean over directions.", "The distance to the next band is the least at one k-point, among the states within 0.1 eV of the edge.", "The masses are averaged over magnetic domains.", "The moments are held in their order, which a real crystal may have lost at 300 K. Another order, even of nearly the same energy, can halve or double a heavy mass.", "These masses can depend strongly on the U, and with the same U two codes differed by a quarter in one of our tests. Real carriers in such a crystal may hop as small polarons, which are left out.", "The remaining notes are on the crystal's structure and ground state.", "In our tests on oxides, the gap in r²SCAN with a U missed measured ones by 0.5 eV on average, and was about as often too wide as too narrow.", "r²SCAN+U can choose the wrong magnetic order, or give one to a crystal that really has none."], "caution": "Some of these results are doubtful; see the notes after them.", "structure": {"cell": {"a": 5.832, "b": 5.8, "c": 8.196}, "sites": [["Mg", "4c", 0.25, 0.25, 0.25], ["Al", "4e", 0, 0.25, 0.6307], ["V", "4a", 0, 0, 0], ["O", "8h", 0, 0.0009, 0.2417], ["O", "8i", 0.2488, 0.25, 0.9982]], "relaxed_in": "r²SCAN+U (U = 1 eV on V)", "starting_structure": "a calculated one from the Alexandria database"}, "values": {"electron_mass_mₑ": 4.1, "electron_masses_by_direction_mₑ": {"along c": 3.3, "along b": 3.7, "along a": 6.0}, "electron_density_of_states_mass_mₑ": 3.6, "effective_density_of_conduction_states_at_300_K_per_cm3": 1.7e+20, "distance_to_the_next_conduction_band_of_its_spin_eV": 0.0, "hole_mass_mₑ": 9.2, "hole_masses_by_direction_mₑ": {"along c": 6.5, "along b": 9.3, "along a": 16}, "hole_density_of_states_mass_mₑ": 14, "effective_density_of_valence_states_at_300_K_per_cm3": 1.4e+21, "distance_to_the_next_valence_band_of_its_spin_eV": 0.0}, "ground_state": {"method": "r²SCAN+U", "program": "dft", "energy_above_hull_meV_per_atom": 27, "magnetic_order": "antiferromagnetic"}, "notes_on_the_results": {"notes": ["The gap of these bands, 1.43 eV, is well under HSE06's, 3.00, but HSE06 can overstate the gaps of such compounds, so either may be the nearer.", "The magnetic cell is twice as large as the crystal's primitive cell. That folds the bands, so the next band can be the same one, brought from another wavevector."], "on_the_method": {"known_error": "We have no test on magnets or on bands as narrow as its electrons' and holes', whose masses depend strongly on the functional and the U, and whose real carriers often hop as small polarons."}}, "run_times": {"this_property": ["r²SCAN+U single point with band energies, 5 runs (28 atoms, 160 k-points, spin-polarised): from 27 s (bands at 57 k-points) to 81 s (bands at 320 k-points) on 16 vCPUs (AMD EPYC), summing to 4.7 min.", "BoltzTraP2, band interpolation and Boltzmann transport (28 atoms, 12 bands, 396 irreducible k-points): 9 s on 4 vCPUs (AMD EPYC).", "Together these used 76 vCPU-minutes."]}}